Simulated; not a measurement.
{"formula": "Sr8Pd2Au", "space_group": "C2/m", "property": "Mössbauer parameters", "of": {"nucleus": "197Au"}, "method": {"name": "r²SCAN", "program": "dft", "known_error": "Those of linear gold(I) were 11 to 38% too small, and those of square-planar gold(III) up to 1.9 mm/s off, most of all where the measured one is near zero."}, "notes": ["Spin–orbit coupling is left out, which can move the gradients at and beside Au. In our tests it moved some heavy elements' by next to nothing, and Bi's in Bi₂Se₃ by over half.", "The line was fitted to shifts from −1.47 to +2.45 mm/s, so one outside that range may be further off."], "structure": {"cell": {"a": 13.555, "b": 9.496, "c": 7.471, "beta": 107.22}, "sites": [["Sr", "4i", 0.1378, 0, 0.7431], ["Sr", "4i", 0.4193, 0, 0.2395], ["Sr", "8j", 0.1477, 0.2121, 0.2614], ["Pd", "4i", 0.3069, 0, 0.5406], ["Au", "2a", 0, 0, 0]], "relaxed_in": "r²SCAN", "starting_structure": "a calculated one from the Alexandria database"}, "values": {"sites": {"Au": {"isomer_shift_mm_per_s": null, "quadrupole_splitting_mm_per_s": -0.97, "Vzz_1e21_V_per_m2": -8.51, "asymmetry": 0.67, "Vzz_axis": "along b"}}}, "ground_state": {"method": "r²SCAN", "program": "dft", "energy_above_hull_meV_per_atom": 31, "magnetic_order": "none"}, "notes_on_the_results": {"notes": ["The parameters are for atoms at rest. Velocities are for the γ ray of 77.3 keV. The splitting has the sign of eQVzz, for the ground level's tabulated quadrupole moment Q of +547 mb (Stone, IAEA, INDC(NDS)-0833, 2021).", "At Au the isomer shift comes out as +8.86 mm/s.", "By Löwdin's projections in the DFT code, Au's d orbitals hold 9.67 electrons, and dxy + dx²−y² − (dxz + dyz)/2 − dz² is −0.01, with z along the axis of Vzz. These counts move charge from anions to cations, so they compare only between sites with like neighbours, and to about 0.03 electron. A positive imbalance makes Vzz more positive, but uneven p orbitals, which aren't counted, often outweigh it.", "The isomer shift is against a source in Pt, from the density at the nucleus by a straight line that is fitted to the measured shifts of 12 sites. It misses those by nearly a fifth of their range, so the shift isn't given as a value."]}, "run_times": {"this_property": ["r²SCAN single point with electric field gradients (11 atoms, 441 k-points): 2.3 min on 4 vCPUs (Intel Xeon).", "r²SCAN single point with electric field gradients on a coarser k-mesh as a check (11 atoms, 196 k-points): 56 s on 4 vCPUs (Intel Xeon).", "r²SCAN single point (11 atoms, 196 k-points): 21 s on 16 vCPUs (AMD EPYC).", "Together these used 18 vCPU-minutes."]}}